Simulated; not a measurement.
{"film": "amorphous InGaZnO₄ of low density (4.75 g/cm³)", "defect": "one H in an oxygen vacancy", "method": "Plane-wave PAW DFT in VASP 6.6.1, with the potentials In_d, Ga_d_GW, Zn, O and H, at 450 eV, in a periodic amorphous cell of about 72 metal atoms, made self-consistent at the one k-point (¼, ¼, ¼). Each run begins with a rough one in PBEsol, which in a charged cell gives a BRMIX warning, as it starts from neutral atoms. Every run is a single point at a structure that r²SCAN relaxed in our DFT code, in a cell that a learned potential had quenched. A defect's structure is a minimum from a search about one site. It needn't be the lowest there, nor its charge the stable one. The cell has one defect for about 100 O, and a uniform background cancels any charge. Its O are matched to the perfect film's by the least movement, which also names any vacant site, and a distance from the defect is from the nearest of that site and its H. r²SCAN and LAK are meta-GGAs, and HSE06 is a screened hybrid. A shift is a core electron's binding energy, as XPS sees it, less its element's mean in the perfect cell. An initial-state shift has no hole, and is that of the depth of r²SCAN's 1s level, for the metals too. A shift with the hole comes from the cost in total energy of taking an electron from one atom's O 1s, In 3d, Ga 2p or Zn 2p shell and out of the cell, while the valence electrons relax, without spin, and the atoms and the other core electrons are held. That cost less the 1s level's depth is set against its mean over eight O, or two atoms of that metal, drawn at random from the perfect cell, and the difference is added to the initial-state shift. A defect's cell is aligned with the perfect one on the levels of the half of the atoms that lie furthest from the defect. The atoms described are any hydroxyl's O, the nearest metal to any H on metal and, where electrons are trapped, the nearby metal or pair of metals whose spheres gain most s electrons in r²SCAN. Beside an H, those must also match the metals that hold the electrons in our DFT code. If that leaves no O or no metal, the most changed one is added, which is that within 4 Å whose 1s level the defect moves most, up or down. In, Ga and Zn count as bonded to O within 2.65, 2.35 and 2.5 Å, and to H within 2.45, 2.2 and 2.25, and H to O within 1.3.", "film's_making": "The film is modelled by 8 cubic, periodic and stoichiometric cells of 168 atoms, with no surface and no hydrogen of their own. A learned potential cooled each from a melt, at 10 K/ps from 1,900 to 700 K, in a swollen box that it then released, which left it less dense, with wider voids. r²SCAN relaxed the cells to zero pressure, though a cube keeps a shear stress of about 1 GPa, and aged them: it put a vacancy (neutral, and +2) or a proton at each O, or a hydride beside each metal atom, relaxed, undid that and relaxed again, and kept any form that was over 0.04 eV lower with no O–O or metal–metal bond. A wider search can still find lower ones. A sputtered or ALD film isn't made so, and its structure may differ.", "known_errors": "An initial-state shift can have the wrong sign beside a defect: in our first 450 or so defects, r²SCAN's hole added 0.4 to 1.0 eV at a hydroxyl, and took 0.3 to 1.0 eV from a metal with trapped electrons, 0.2 ± 0.1 from a hydride's metal and 0.1 ± 0.2 from an O beside a vacancy. Beside a charged defect that was alone, with no free carriers, the shifts would be roughly 0.2 eV higher for each positive charge and lower for each negative one, which can be 100% of them, and that isn't added. The few drawn atoms leave the zero of the shifts with a hole unsure by about 0.04 eV, or 8% of a shift of 0.5 eV. In five defects' cells, a cutoff of 600 eV or four k-points moved r²SCAN's shifts by at most 0.01 eV, or 2% of their mean size. Between gases, such shifts were within about 5% of those of PySCF with all electrons, though each metal had only two or three gases. No larger cell was tried, and no second code has repeated a film.", "lab_check": "Against hydroxyls' measured O 1s shifts in eight crystalline hydroxides and oxyhydroxides, r²SCAN's were 14% (0.16 eV) off on average, mostly too small, which passes our bar of 25%. LAK's and HSE06's were 12% off. In amorphous InGaZnO₄, ZnGa₂O₄ and ZnAl₂O₄, seven separations of O 1s from a metal's line, less the same in that metal's own oxide, were 92% (0.23 eV) off in r²SCAN, which misses that bar, though the sources themselves scatter by 0.1 to 0.3 eV. The shifts of metal–metal bonds in GaSe and InSe had the right sign and were 33% too small, but are too few for a test. No shift at a vacancy or a hydride was checked.", "series": "XPS shifts: single H atoms in oxygen vacancies in amorphous InGaZnO₄ of low density (4.75 g/cm³)", "cell": {"name": "cell 1, site 149", "atoms_with_no_defect": "In24 Ga24 Zn24 O96", "side_Å": 13.92, "film's_density_g/cm³": 4.75}, "charge": "+1", "hydrogen_is": "H on metal", "metals_about_the_vacant_site_in_the_perfect_film": "In2Zn", "atoms_within_4_Å_of_the_defect_or_described_below,_by_their_numbers_in_this_cell,_xyz_in_Å": "the vacant site: -0.03 0.31 -0.28; H 167: 0.00 0.00 0.00; In 1: 0.50 -0.31 -1.72; In 17: -1.46 -1.49 0.27; O 152: -0.14 -2.40 -1.23; O 161: 1.66 1.47 -2.09; O 113: -2.72 -0.03 -0.85; O 145: -1.24 0.10 -2.94; Ga 39: -2.13 1.58 -2.13; O 133: -2.43 -0.51 1.87; O 125: -0.05 -2.77 1.65; Zn 51: 1.57 3.02 -1.10; O 84: -2.44 2.65 -0.61; O 147: 0.22 3.84 -0.16; In 6: -3.33 1.20 0.84; O 111: 1.93 -1.00 -3.01; O 81: -1.03 2.99 -2.90; Zn 65: -3.04 -1.03 -2.48", "about_this_form": ["The perfect film here is a lower form of the cell, to which the search for this defect led, though the drawn atoms are the first form's."], "atoms": [{"line": "O 1s of atom 147", "is": "the most changed O within 4 Å", "neighbours_(and_how_many_O_each_metal_has)": "Zn at 1.80 Å (3 O), Zn at 1.84 Å (3 O), In at 2.13 Å (6 O)", "from_the_defect_Å": 3.55, "in_the_perfect_film": "Zn at 1.84 Å (3 O), Zn at 1.87 Å (3 O), In at 2.09 Å (6 O)", "moved_from_there_Å": 0.17, "initial-state_shift_in_r²SCAN_eV": 0.01, "of_which_the_change_from_the_perfect_film_eV": 0.7, "shift_with_the_hole_eV": {"r²SCAN": 0.11, "LAK": 0.08, "HSE06": 0.08}}, {"line": "In 3d of atom 1", "is": "the nearest metal to an H on metal", "neighbours": "O at 2.04, 2.16, 2.16 and 2.24 Å; H at 1.82 Å; nearest metal In at 3.04 Å", "from_the_defect_Å": 1.66, "in_the_perfect_film": "O at 1.99, 2.03, 2.09 and 2.09 Å; nearest metal In at 3.00 Å", "moved_from_there_Å": 0.46, "initial-state_shift_in_r²SCAN_eV": 0.32, "of_which_the_change_from_the_perfect_film_eV": 0.06, "shift_with_the_hole_eV": {"r²SCAN": 0.16, "LAK": 0.17, "HSE06": 0.14}}], "other_atoms_within_4_Å": {"columns": "the atom (and its neighbours), its distance from the defect in Å, its initial-state shift in r²SCAN, and the change in that from the perfect film, in eV", "rows": ["In 17 (5 O and 1 H, was 6 O) 2.11 0.33 0.12", "O 152 (In3Zn) 2.71 0.10 -0.21", "O 161 (In2Zn) 2.74 -0.02 0.35", "O 113 (In2GaZn) 2.77 0.05 0.02", "O 145 (InGaZn2) 2.93 0.59 -0.10", "Ga 39 (5 O) 3.07 0.20 0.06", "O 133 (In3) 3.11 0.03 0.00", "O 125 (In2Zn2) 3.22 0.48 -0.02", "Zn 51 (3 O) 3.25 0.21 0.14", "O 84 (In3Ga) 3.38 -0.21 0.13", "In 6 (5 O) 3.59 0.23 0.07", "O 111 (In2Ga) 3.61 -0.06 -0.56", "O 81 (InGa2) 3.88 0.08 -0.01", "Zn 65 (4 O) 3.96 0.09 0.07"]}, "initial-state_shifts_in_r²SCAN_of_the_cell's_95_O": {"mean_change_from_the_perfect_film_of_the_10_within_4_Å_eV": 0.03, "greatest_eV": {"here": 1.06, "at_the_same_sites_in_the_perfect_film": 1.11}, "number_over_+0.8_eV": {"here": 1, "at_the_same_sites_in_the_perfect_film": 2}}, "rough_addition_to_the_shifts_beside_the_defect_if_it_were_alone,_with_no_background_or_free_carriers,_as_a_point_charge_in_the_film's_calculated_static_permittivity_eV": 0.29, "mean_seconds_for_one_hole_on_16_vCPUs,_with_the_last_two_starting_from_r²SCAN's_orbitals": {"the start in PBEsol": 277, "r²SCAN": 363, "LAK": 492, "HSE06": 2588}, "run_times": ["r²SCAN ground state, with core levels and field gradients, in VASP, 2 runs (168 atoms): 582 to 683 s each on 16 vCPUs (Intel Xeon).", "single points with a core hole in r²SCAN, then LAK, then HSE06, in VASP, 2 runs (168 atoms): 3,525 to 3,919 s each on 16 vCPUs (Intel Xeon).", "LAK ground state, with core levels and field gradients, in VASP (168 atoms): 598 s on 16 vCPUs (AMD EPYC).", "HSE06 ground state, with core levels and field gradients, in VASP (168 atoms): 2,862 s on 16 vCPUs (Intel Xeon)."]}